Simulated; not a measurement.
{"material": "amorphous SiO₂/largely crystalline HfO₂ with an oxide layer of 75% Ce and 25% Sr", "family": "dipole layers between amorphous silica and largely crystalline hafnia", "design": {"dopant": "Sr", "codopant": "Ce", "share": 75}, "added_cations_1e14_per_cm2": {"Ce": 5.44, "Sr": 1.81}, "method": "Learned potentials made this structure. NEP89 quenched the two films, and PET-MAD relaxed them, and then, with every mass set to 25 u, melted the middle of the stack at 5000 K, held it at 3200 K for 4.5 ps, cooled it to 1400 K in 9 ps and then to 100 K, and relaxed it. r²SCAN at 500 eV (PAW, Γ point, dipole correction) then relaxed it for up to 12 steps, towards 0.12 eV/Å. Atoms tagged 0 stayed where the potentials put them, and those tagged 2 moved as one body. The undoped stacks' and crystalline oxides' values were calculated beforehand in the DFT code, with the same PAW files. A threshold shift is the vacuum step of a blank, which is the same stack with a layer of HfO₂, less this stack's.", "check_against_measurements": "This method missed its check: for six elements, differences between mean shifts were 0.32 V off, where 0.25 was allowed and predicting no change gives 0.44. That supports a large change's direction, and not its size. The other quantities are unchecked. No measured shift was compared for Ce. Measured with Sr alone, in other stacks: the most negative of five caps of unknown dose (Kirsch et al., Applied Physics Letters, 2008), whose shifts were 0.25 to 0.6 V in size (Sivasubramani et al., VLSI Symposium 2007).", "limits": "There is no silicon channel, gate metal or fixed charge, and the layer was put at the interface by hand. The potentials have no explicit long-range electrostatics. PET-MAD's energies favour large dipoles more than r²SCAN's do, so it probably exaggerates differences between layers. The slab's free faces can set its gap. The melt's height is fixed by an assumed volume for each oxide, which the added thickness mostly repeats.", "note": "This is one small glass. Its step scatters from glass to glass by 0.6 to 1.2 V, depending on the layer, so only the mean of many is a prediction. A state's shares are as the DFT code divides it among the atoms, and another division would give other shares.", "zero_of_the_shifts": "The blank only adds HfO₂ to HfO₂, which should shift nothing, yet its vacuum step lies 0.26 ± 0.05 V from that of the stack with no layer, for an unknown cause. So the zero of these shifts is unsure by about that much, and those from the blank were mostly more negative than the measured ones.", "threshold_shift_of_all_cells_V": {"mean": -0.599, "standard_error": 0.063, "cells": 122, "mean_from_the_stack_with_no_layer": -0.347}, "r2SCAN": {"vacuum_step_hafnia_less_silica_eV": -0.884, "slab_gap_eV": 1.244, "highest_filled_state_shares": {"O": 0.95, "Si": 0.0, "Hf": 0.04, "Ce": 0.0, "Sr": 0.0}, "lowest_empty_state_shares": {"O": 0.03, "Si": 0.0, "Hf": 0.0, "Ce": 0.97, "Sr": 0.0}, "threshold_shift_V": -0.405, "largest_force_left_eV_per_angstrom": 0.115, "dopants": {"Ce": {"effective_coordination_number": 5.03, "oxygen_bond_angstrom": 2.232, "share_of_its_oxygens_on_Si": 0.78, "share_of_its_oxygens_on_Hf": 0.13}, "Sr": {"effective_coordination_number": 5.22, "oxygen_bond_angstrom": 2.515, "share_of_its_oxygens_on_Si": 0.8, "share_of_its_oxygens_on_Hf": 0.3}}, "Si_O_Si_bridges": 36, "oxygens_on_one_Si": 24, "O_O_bonds": 0}, "structure_from_the_learned_potentials": {"cell_angstrom": [10.5, 10.5, 29.0], "elements": "O O O Si O Si Si Si Si O O O Si O O Si O O Si O Si O O Si O Si O Si O Si O O O O O Si O O Si O Si O O O O O O Si O O O O O O O Si O Si Si Si Si O Si O O O O O Si O O O O Hf O Hf Hf O O O O O O O O O Hf Hf O O O Hf O Hf O O O O Hf O Hf O O O Hf O Hf Hf O O O O Hf Hf Hf O Hf Hf O Hf O O O Hf Hf Hf O O O Hf O Hf O O O O O O O O Hf O O O O Ce O Ce Ce O Ce O O O O O Sr O O O O O Sr O Ce Ce", "tags": "1010011110010111110000110000100011111101010100100001000111101011010101002212212212222111212111222221221121112122122111121111221212211121211112221111111111111111111111", "positions_angstrom": [[2.806, 5.29, 10.134], [8.64, 5.703, 7.376], [2.092, 9.758, 8.91], [5.654, 4.928, 6.566], [6.681, 10.021, 8.675], [5.868, 0.891, 8.942], [2.471, 9.96, 16.755], [2.96, 2.176, 12.905], [1.662, 4.829, 9.105], [6.353, 4.644, 8.012], [8.553, 8.902, 7.258], [0.529, 4.011, 9.911], [1.719, 0.686, 8.357], [10.051, 2.24, 11.529], [9.049, 10.206, 9.656], [0.873, 2.664, 10.732], [4.475, 0.397, 9.58], [8.78, 8.636, 12.559], [2.967, 1.622, 5.788], [2.766, 3.223, 5.477], [8.082, 9.222, 8.755], [2.188, 3.916, 7.846], [8.16, 7.856, 9.665], [8.666, 9.231, 14.159], [8.873, 7.211, 5.229], [7.969, 4.474, 8.223], [9.904, 9.843, 5.217], [2.728, 4.519, 6.43], [4.496, 2.016, 12.261], [0.227, 0.651, 5.758], [0.451, 7.987, 6.598], [4.494, 1.259, 5.294], [5.778, 9.56, 11.58], [6.454, 3.858, 11.792], [8.118, 4.594, 9.811], [2.65, 8.3, 9.216], [1.395, 1.593, 9.641], [8.166, 5.992, 11.979], [8.563, 2.838, 5.835], [0.48, 9.862, 11.87], [8.208, 5.837, 5.805], [6.443, 1.845, 10.152], [2.876, 1.287, 7.382], [2.146, 8.419, 13.385], [8.455, 3.114, 7.449], [5.592, 3.574, 5.701], [1.662, 8.519, 16.795], [9.53, 8.482, 6.044], [0.432, 0.506, 7.373], [6.58, 5.996, 5.758], [1.726, 0.815, 5.096], [1.664, 7.707, 10.361], [4.114, 5.325, 6.692], [0.811, 6.047, 8.384], [7.326, 1.817, 5.42], [8.905, 4.846, 16.554], [3.167, 9.91, 11.547], [1.925, 9.819, 12.582], [4.463, 9.68, 10.66], [1.43, 6.865, 7.132], [6.034, 2.301, 11.696], [1.761, 5.754, 5.981], [7.152, 5.123, 11.034], [5.939, 6.184, 10.876], [8.563, 4.352, 5.149], [2.253, 0.763, 13.321], [5.712, 1.647, 7.533], [4.151, 8.292, 9.852], [5.797, 2.002, 5.962], [3.009, 2.985, 14.292], [2.737, 7.598, 7.763], [9.898, 2.016, 5.454], [8.282, 3.021, 22.091], [9.756, 10.02, 23.476], [1.67, 5.394, 17.107], [9.757, 3.02, 23.476], [1.918, 8.27, 22.372], [5.214, 8.041, 16.204], [0.551, 4.768, 23.843], [3.031, 6.52, 22.088], [9.798, 4.684, 20.379], [5.752, 6.522, 21.894], [8.61, 1.272, 23.904], [3.359, 4.77, 23.902], [8.28, 6.523, 22.092], [2.168, 1.124, 20.254], [3.411, 3.076, 19.651], [10.069, 8.119, 17.098], [0.551, 8.271, 23.846], [8.205, 8.806, 17.643], [5.751, 10.02, 21.895], [3.984, 9.938, 20.049], [2.273, 5.004, 20.193], [8.654, 6.4, 19.887], [0.505, 3.02, 21.888], [5.8, 1.27, 23.851], [3.034, 3.02, 22.087], [8.611, 8.272, 23.904], [4.505, 3.019, 23.478], [0.601, 6.168, 12.13], [7.169, 1.272, 22.38], [3.358, 1.271, 23.901], [6.063, 1.361, 16.006], [7.674, 1.24, 20.364], [7.17, 4.771, 22.378], [6.397, 10.193, 18.518], [4.024, 6.605, 20.064], [8.406, 10.065, 19.342], [0.502, 10.019, 21.889], [4.72, 4.633, 20.019], [0.503, 6.521, 21.889], [8.612, 4.773, 23.903], [6.197, 8.138, 17.894], [7.167, 8.272, 22.381], [1.92, 4.769, 22.372], [10.349, 9.698, 18.7], [0.724, 4.964, 18.887], [0.898, 0.985, 18.694], [4.68, 6.345, 18.157], [4.502, 10.02, 23.479], [2.716, 8.248, 20.306], [4.604, 1.406, 19.776], [9.564, 1.615, 18.833], [6.034, 4.745, 18.365], [1.919, 1.271, 22.372], [9.756, 6.521, 23.475], [5.165, 8.294, 19.724], [5.8, 4.77, 23.848], [7.308, 4.546, 16.429], [4.503, 6.519, 23.478], [5.755, 3.02, 21.894], [5.678, 1.515, 17.89], [9.345, 4.294, 18.06], [2.476, 5.746, 14.377], [3.358, 8.27, 23.9], [7.252, 6.46, 18.401], [0.551, 1.271, 23.843], [6.993, 2.868, 18.455], [7.986, 8.314, 20.306], [3.396, 10.137, 18.122], [8.536, 3.061, 19.796], [3.03, 10.021, 22.088], [8.279, 10.021, 22.092], [5.799, 8.27, 23.853], [9.835, 3.919, 15.526], [2.697, 6.394, 12.032], [9.395, 6.367, 16.393], [1.644, 4.054, 15.586], [6.523, 7.614, 12.409], [4.445, 3.243, 17.873], [9.928, 7.39, 10.992], [8.909, 0.328, 13.918], [9.727, 8.756, 15.236], [3.402, 9.823, 15.466], [2.067, 2.971, 11.803], [6.986, 1.508, 12.71], [7.885, 2.47, 14.854], [1.605, 3.034, 18.542], [7.293, 4.77, 20.194], [7.093, 8.828, 14.321], [10.315, 6.837, 18.85], [1.48, 0.741, 16.806], [5.316, 0.041, 14.193], [4.585, 7.235, 13.28], [8.996, 0.441, 11.686], [3.368, 7.524, 15.272]]}, "structure_after_r2SCAN": {"cell_angstrom": [10.5, 10.5, 29.0], "elements": "O O O Si O Si Si Si Si O O O Si O O Si O O Si O Si O O Si O Si O Si O Si O O O O O Si O O Si O Si O O O O O O Si O O O O O O O Si O Si Si Si Si O Si O O O O O Si O O O O Hf O Hf Hf O O O O O O O O O Hf Hf O O O Hf O Hf O O O O Hf O Hf O O O Hf O Hf Hf O O O O Hf Hf Hf O Hf Hf O Hf O O O Hf Hf Hf O O O Hf O Hf O O O O O O O O Hf O O O O Ce O Ce Ce O Ce O O O O O Sr O O O O O Sr O Ce Ce", "tags": "1010011110010111110000110000100011111101010100100001000111101011010101002212212212222111212111222221221121112122122111121111221212211121211112221111111111111111111111", "positions_angstrom": [[2.899, 5.329, 10.069], [8.64, 5.703, 7.376], [2.175, 9.787, 8.93], [5.654, 4.928, 6.566], [6.681, 10.021, 8.675], [5.887, 0.902, 8.928], [2.615, 9.961, 16.452], [3.115, 2.118, 12.822], [1.716, 4.847, 9.103], [6.353, 4.644, 8.012], [8.553, 8.902, 7.258], [0.603, 4.052, 9.956], [1.719, 0.686, 8.357], [10.15, 2.286, 11.604], [9.099, 10.24, 9.536], [0.943, 2.687, 10.753], [4.542, 0.387, 9.658], [9.032, 8.56, 12.42], [2.967, 1.622, 5.788], [2.766, 3.223, 5.477], [8.082, 9.222, 8.755], [2.188, 3.916, 7.846], [8.193, 7.879, 9.703], [8.973, 9.163, 14.006], [8.873, 7.211, 5.229], [7.969, 4.474, 8.223], [9.904, 9.843, 5.217], [2.728, 4.519, 6.43], [4.644, 1.958, 12.198], [0.227, 0.651, 5.758], [0.451, 7.987, 6.598], [4.494, 1.259, 5.294], [6.018, 9.406, 11.442], [6.736, 3.693, 11.942], [8.174, 4.526, 9.808], [2.728, 8.323, 9.184], [1.356, 1.595, 9.632], [8.337, 5.876, 11.991], [8.563, 2.838, 5.835], [0.697, 9.859, 11.741], [8.208, 5.837, 5.805], [6.488, 1.927, 10.049], [2.876, 1.287, 7.382], [2.194, 8.32, 13.337], [8.455, 3.114, 7.449], [5.592, 3.574, 5.701], [1.916, 8.469, 16.594], [9.53, 8.482, 6.044], [0.432, 0.506, 7.373], [6.58, 5.996, 5.758], [1.726, 0.815, 5.096], [1.769, 7.722, 10.335], [4.114, 5.325, 6.692], [0.811, 6.047, 8.384], [7.326, 1.817, 5.42], [9.037, 4.892, 16.203], [3.45, 9.667, 11.658], [2.085, 9.74, 12.545], [4.65, 9.577, 10.62], [1.43, 6.865, 7.132], [6.178, 2.189, 11.64], [1.761, 5.754, 5.981], [7.291, 4.986, 11.111], [6.028, 5.99, 11.002], [8.563, 4.352, 5.149], [2.392, 0.719, 13.201], [5.712, 1.647, 7.533], [4.263, 8.263, 9.731], [5.797, 2.002, 5.962], [3.149, 2.94, 14.201], [2.737, 7.598, 7.763], [9.898, 2.016, 5.454], [8.471, 3.044, 21.729], [9.945, 10.043, 23.113], [1.842, 5.452, 16.722], [9.946, 3.044, 23.113], [2.107, 8.293, 22.01], [5.474, 8.248, 15.958], [0.741, 4.792, 23.481], [3.22, 6.543, 21.726], [10.006, 4.68, 19.999], [5.942, 6.545, 21.532], [8.8, 1.295, 23.542], [3.548, 4.794, 23.54], [8.469, 6.547, 21.729], [2.374, 1.152, 19.909], [3.621, 3.108, 19.301], [10.319, 8.113, 16.865], [0.74, 8.294, 23.484], [8.476, 8.854, 17.332], [5.94, 10.044, 21.532], [4.14, 9.982, 19.73], [2.46, 5.022, 19.818], [8.843, 6.408, 19.562], [0.694, 3.043, 21.525], [5.989, 1.293, 23.488], [3.223, 3.044, 21.725], [8.8, 8.296, 23.542], [4.694, 3.042, 23.116], [0.752, 6.122, 12.054], [7.358, 1.295, 22.017], [3.547, 1.294, 23.539], [6.245, 1.377, 15.699], [7.842, 1.28, 20.003], [7.359, 4.794, 22.015], [6.668, 10.241, 18.186], [4.191, 6.645, 19.679], [8.652, 10.11, 19.051], [0.691, 10.042, 21.526], [4.913, 4.693, 19.664], [0.692, 6.544, 21.527], [8.801, 4.796, 23.541], [6.487, 8.209, 17.623], [7.356, 8.295, 22.019], [2.11, 4.792, 22.01], [10.592, 9.701, 18.429], [0.906, 4.938, 18.528], [1.116, 1.004, 18.344], [4.836, 6.376, 17.742], [4.691, 10.043, 23.116], [2.89, 8.276, 19.95], [4.808, 1.43, 19.441], [9.781, 1.604, 18.534], [6.226, 4.776, 18.002], [2.108, 1.294, 22.009], [9.945, 6.544, 23.113], [5.322, 8.345, 19.345], [5.989, 4.793, 23.486], [7.437, 4.621, 16.069], [4.692, 6.542, 23.116], [5.944, 3.043, 21.531], [5.897, 1.545, 17.587], [9.544, 4.267, 17.658], [2.744, 5.708, 14.077], [3.547, 8.294, 23.538], [7.46, 6.476, 18.064], [0.74, 1.294, 23.481], [7.217, 2.915, 18.072], [8.131, 8.324, 19.931], [3.504, 10.248, 17.81], [8.724, 3.069, 19.441], [3.219, 10.044, 21.726], [8.469, 10.045, 21.729], [5.988, 8.294, 23.491], [9.908, 3.974, 15.108], [2.909, 6.497, 11.963], [9.574, 6.395, 16.077], [1.66, 4.161, 15.163], [6.764, 7.542, 12.386], [4.667, 3.265, 17.558], [10.065, 7.206, 10.89], [9.094, 0.272, 13.798], [10.137, 8.726, 14.976], [3.548, 9.757, 15.181], [2.22, 2.936, 11.739], [7.119, 1.247, 12.515], [7.994, 2.506, 14.5], [1.811, 3.046, 18.165], [7.495, 4.783, 19.836], [7.435, 8.68, 14.243], [10.515, 6.821, 18.534], [1.555, 0.675, 16.425], [5.573, -0.191, 14.085], [4.77, 7.346, 13.282], [9.214, 0.376, 11.57], [3.614, 7.456, 15.246]]}, "run_times": ["melt and quench of 2 cells with the learned potential PET-MAD, 64 runs (166 atoms): 2,033 to 5,588 s each on 4 vCPUs (AMD EPYC, Intel Xeon).", "r²SCAN relaxation, 128 runs (166 atoms): 487 to 14,001 s each on 16 vCPUs (AMD EPYC, Intel Xeon).", "HSE06 single point, 4 runs (166 atoms): 531 to 1,068 s each on 16 vCPUs (AMD EPYC, Intel Xeon)."]}